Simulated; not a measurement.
{"formula": "Y2GeSe4", "space_group": "Fd-3m", "property": "spin–orbit splittings at the band edges", "method": {"name": "r²SCAN with spin–orbit coupling", "program": "dft", "known_error": "In our tests on 11 semiconductors with no atom heavier than tellurium, r²SCAN's split-off energies were typically 5% under the measured ones (in Carrier and Wei, arXiv:cond-mat/0403409), while its gaps are usually too narrow, and its spin splittings have had only one test against measurement (Sakano et al., arXiv:1205.3005)."}, "notes": ["The bands, and so the gap, were made self-consistent with spin–orbit coupling, with no atom moved.", "The crystal has an inversion, which with time reversal keeps every level twofold, so no band's spins are split.", "Coordinates of k are in the reciprocal axes of the conventional cell.", "The remaining notes are on the crystal's structure and ground state.", "The gap in r²SCAN+rVV10 is typically 20 to 30% too narrow, by our tests."], "values": {"r²SCAN_gap_without_the_coupling_eV": 1.33, "r²SCAN_gap_with_the_coupling_eV": 1.29, "valence_top_at": "W", "conduction_bottom_at": "near k = (0.74, 0.72, 0.01)", "valence_spin_splitting_meV": 0, "valence_spin_splitting_coefficient_α_eV_Å": 0, "conduction_spin_splitting_meV": 0, "conduction_spin_splitting_coefficient_α_eV_Å": 0}, "structure": {"origin_choice": 2, "cell": {"a": 11.721}, "sites": [["Y", "16c", 0, 0, 0], ["Ge", "8b", 0.375, 0.375, 0.375], ["Se", "32e", 0.2434, 0.2434, 0.2434]], "relaxed_in": "r²SCAN+rVV10", "starting_structure": "a calculated one from the Open Quantum Materials Database"}, "ground_state": {"method": "r²SCAN+rVV10", "program": "dft", "energy_above_hull_meV_per_atom": 92, "magnetic_order": "none"}, "notes_on_the_results": {"notes": ["Without the coupling, neither edge is a threefold level that lies clear of the other bands, so no split-off energy is given."]}, "run_times": {"this_property": ["r²SCAN single point, 2 runs (14 atoms): 9 s (3×3×3 k-mesh) and 10 s (5×5×5 k-mesh) on 4 vCPUs (AMD EPYC).", "r²SCAN single point with band energies, 5 runs (14 atoms, 3×3×3 k-mesh): from 13 s (bands at 14 k-points) to 23 s (bands at 36 k-points) on 4 vCPUs (AMD EPYC), summing to 83 s.", "r²SCAN+SOC single point with band energies (14 atoms, 3×3×3 k-mesh, with a search for the band edges over many further k-points): 14 s on 16 vCPUs (AMD EPYC).", "Together these used 11 vCPU-minutes."]}}